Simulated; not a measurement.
{"material": "Pd(111) on ZrO₂(001) (tetragonal zirconia structure)", "family": "metal films on oxides and halides", "design": {"metal": "Pd(111)", "substrate": "t-ZrO2(001)"}, "interface": "Pd(111) on ZrO₂(001) (tetragonal zirconia structure)", "metal_structure": "fcc", "model": "A clean film on a clean face, at 0 K. It is strained to a common cell with at least six of its atoms to a layer, and never to a smaller one or a multiple of that, even where the two lattices match, so it usually meets the face at many different sites. The work of adhesion is the work to part them, or twice the metal's surface energy if that is less. The contact angle follows from it by the Young–Dupré equation.", "method": "r²SCAN+rVV10 with PAW at 450 eV, in the DFT code. The learned potential PET-MAD searched for the face's reconstruction and the film's placing, and DFT relaxed the lowest that it found, with the ceramic's lower half held and the film's outer layers rigid. There is no dipole correction. Each material's crystal and surface energy, and an insulator's band edges, were calculated once beforehand, and aren't among this design's timed runs.", "check_against_measurements": {"summary": "The work of adhesion was compared with published wetting, mostly read at second hand (Harding 1970, Ogino 1973, Li 1992, Gladkikh 2015, and others). Nearly all is of liquid drops, whose works were divided by 0.78, the median ratio of the liquids' measured tensions to the calculated surface energies. On 46 pairs, changes were 0.73 J/m² off, against 0.84 for predicting none, but changes of substrate alone were no better than predicting none, and Fe, Co and Ni on silica came out about 1 J/m² too low. So the least change is supported only for a change of metal. A single contact angle, fitted to all pairs, does better, at 0.60. Pairs that reacted in the laboratory were left out, though some are allowed here, such as Ti on MgO. The angle was not scored, and the height and the barrier are unchecked. Three pairs that were found later, on Y₂O₃ and BaTiO₃, were missed by 0.4 to 0.6 J/m², and leave those figures nearly as they are. Only 16 of the listed crystals were compared, so the rest are unchecked, as are films of Sb, Bi and compounds.", "properties": {"work of adhesion": {"bar": "missed, with an error in a change of 0.73 J/m² where at most 0.45 was allowed, and 73% of signs right where 80% were needed", "least_change_taken_as_resolved": "0.8 J/m²"}}, "failed": {"a work of adhesion's change between two substrates": "an error in a change of 0.68 J/m², against a bar of 0.45 and 0.60 for predicting no change"}}, "work_of_adhesion_J_per_m2": 1.22, "work_to_part_J_per_m2": 1.22, "work_to_part_before_sides_relax_J_per_m2": 1.38, "work_to_part_by_PET_MAD_J_per_m2": 0.83, "given_back_as_sides_relax_J_per_m2": {"film": 0.02, "ceramic": 0.14}, "contact_angle_degrees": 111, "metal_surface_energy_J_per_m2": 1.89, "ceramic_surface_energy_mean_of_both_faces_J_per_m2": 1.67, "first_layer_above_highest_ceramic_atom_angstrom": 1.94, "first_layer_to_nearest_ceramic_atom": {"Pd–O": {"least_angstrom": 2.06, "mean_angstrom": 2.5, "film_atoms": 12, "film_atoms_near_the_least": 6, "near_means_within_angstrom": 0.35}, "Pd–Zr": {"least_angstrom": 2.85, "mean_angstrom": 3.24, "film_atoms": 12, "film_atoms_near_the_least": 6, "near_means_within_angstrom": 0.35}}, "in_the_top_angstrom_of_a_cell_of_the_bare_face": "1 O and 1 Zr", "area_angstrom2": 77.5, "film_principal_strains": [0.0268, -0.0411], "angle_as_laid_between_film_shortest_in_plane_bond_and_face_shortest_repeat_degrees": 0.0, "k_mesh": [3, 3, 1], "electron_barrier_with_HSE06_edges_eV": 1.79, "ceramic_HSE06_gap_on_its_mesh_eV": 5.71, "barrier_range_over_the_middle_atoms_eV": 0.28, "barrier_definition": "The bulk's HSE06 conduction edge, lined up on the electrostatic potential at the slab's middle atoms, less the slab's r²SCAN+rVV10 Fermi level. The range is the span of those atoms' line-ups. That span is between single sites of a thin, relaxed slab, and isn't the mean's error. In 173 test designs the innermost atoms alone moved the mean by at most about 0.25 eV.", "bulk_HSE06_and_r2SCAN_edges_seconds_on_16_CPUs": 43, "structure_relaxed_by_PET_MAD": {"cell_angstrom": [[3.593, 7.187, 0.0], [-7.187, 7.187, 0.0], [0.0, 0.0, 29.618]], "elements": ["O", "O", "O", "O", "O", "O", "Zr", "Zr", "Zr", "Zr", "Zr", "Zr", "O", "O", "O", "O", "O", "O", "O", "O", "O", "O", "O", "O", "Zr", "Zr", "Zr", "Zr", "Zr", "Zr", "O", "O", "O", "O", "O", "O", "O", "O", "O", "O", "O", "O", "Zr", "Zr", "Zr", "Zr", "Zr", "Zr", "O", "O", "O", "O", "O", "O", "O", "O", "O", "O", "O", "O", "Zr", "Zr", "Zr", "Zr", "Zr", "Zr", "O", "O", "O", "O", "O", "O", "Pd", "Pd", "Pd", "Pd", "Pd", "Pd", "Pd", "Pd", "Pd", "Pd", "Pd", "Pd", "Pd", "Pd", "Pd", "Pd", "Pd", "Pd", "Pd", "Pd", "Pd", "Pd", "Pd", "Pd", "Pd", "Pd", "Pd", "Pd", "Pd", "Pd", "Pd", "Pd", "Pd", "Pd", "Pd", "Pd", "Pd", "Pd", "Pd", "Pd", "Pd", "Pd", "Pd", "Pd", "Pd", "Pd", "Pd", "Pd"], "positions_angstrom": [[-1.832, 3.592, 5.5], [-1.832, 7.185, 5.5], [-1.832, 10.779, 5.5], [-5.426, 7.185, 5.5], [1.761, 3.592, 5.5], [1.761, 7.185, 5.5], [-0.037, 10.779, 6.444], [-3.631, 7.185, 6.444], [-3.631, 10.779, 6.444], [3.556, 7.185, 6.444], [-0.037, 3.592, 6.444], [-0.037, 7.185, 6.444], [-3.624, 5.389, 7.387], [-3.624, 8.982, 7.387], [-3.624, 12.576, 7.387], [-0.031, 1.795, 7.387], [-0.031, 5.389, 7.387], [-0.031, 8.982, 7.387], [-1.818, 3.592, 8.101], [-1.818, 7.186, 8.101], [-1.818, 10.779, 8.101], [-5.412, 7.186, 8.101], [1.775, 3.592, 8.101], [1.775, 7.186, 8.101], [-1.796, 5.389, 9.085], [-1.796, 8.983, 9.085], [-5.389, 5.389, 9.085], [-5.389, 8.983, 9.085], [1.798, 5.389, 9.085], [-1.796, 1.796, 9.085], [-3.594, 5.39, 10.118], [-3.594, 8.984, 10.118], [-3.594, 12.577, 10.118], [0.0, 1.797, 10.118], [-0.0, 5.39, 10.118], [0.0, 8.984, 10.118], [-1.8, 3.588, 10.74], [-1.799, 7.176, 10.753], [-1.805, 10.778, 10.755], [-5.393, 7.179, 10.799], [1.794, 3.584, 10.759], [1.797, 7.186, 10.76], [0.003, 10.774, 11.718], [-3.574, 7.159, 11.732], [-3.591, 10.75, 11.737], [-3.598, 14.342, 11.739], [0.0, 3.54, 11.727], [0.004, 7.153, 11.724], [-3.68, 5.382, 12.75], [-3.607, 8.943, 12.732], [-3.719, 12.561, 12.736], [-0.062, 1.75, 12.751], [-0.062, 5.351, 12.72], [-0.079, 8.968, 12.719], [-1.88, 3.568, 13.376], [-1.84, 7.15, 13.451], [-1.894, 10.788, 13.436], [-5.489, 7.161, 13.604], [1.72, 3.527, 13.439], [1.661, 7.161, 13.456], [-1.779, 5.344, 14.341], [-1.926, 8.974, 14.335], [-1.785, 12.528, 14.462], [-5.551, 8.978, 14.478], [1.791, 5.342, 14.336], [1.628, 8.975, 14.337], [-3.539, 5.259, 15.336], [-3.671, 9.097, 15.312], [-3.651, 12.433, 15.325], [-0.218, 1.882, 15.329], [-0.001, 5.156, 15.284], [-0.139, 9.168, 15.294], [-1.996, 16.718, 17.343], [-0.534, 14.308, 17.365], [0.954, 11.924, 17.252], [-4.651, 16.72, 17.266], [-3.188, 14.335, 17.38], [-1.725, 11.897, 17.351], [-0.206, 9.498, 17.348], [-5.886, 14.334, 17.301], [-0.796, 19.14, 17.286], [0.652, 16.681, 17.288], [2.162, 14.314, 17.293], [-3.51, 19.164, 17.323], [-2.2, 18.308, 19.563], [-0.715, 15.864, 19.634], [0.803, 13.465, 19.617], [-4.908, 18.282, 19.522], [-3.392, 15.894, 19.635], [-1.9, 13.462, 19.633], [-0.398, 11.058, 19.606], [-6.078, 15.887, 19.603], [-4.599, 13.492, 19.624], [-3.1, 11.059, 19.601], [1.978, 15.875, 19.591], [-3.698, 20.686, 19.62], [-2.378, 19.828, 21.871], [-0.881, 17.433, 21.871], [0.616, 15.037, 21.871], [2.114, 12.641, 21.871], [-3.576, 17.433, 21.871], [-2.079, 15.037, 21.871], [-0.581, 12.641, 21.871], [0.916, 10.246, 21.871], [-4.774, 15.037, 21.871], [-3.276, 12.641, 21.871], [-1.779, 10.246, 21.871], [-0.282, 7.85, 21.871], [-2.178, 16.634, 24.118], [-0.681, 14.238, 24.118], [0.816, 11.843, 24.118], [-4.874, 16.634, 24.118], [-3.376, 14.238, 24.118], [-1.879, 11.843, 24.118], [-0.382, 9.447, 24.118], [-6.071, 14.238, 24.118], [-0.981, 19.03, 24.118], [0.517, 16.634, 24.118], [2.014, 14.238, 24.118], [-3.676, 19.03, 24.118]]}, "structure_relaxed_by_DFT": {"cell_angstrom": [[3.593, 7.187, 0.0], [-7.187, 7.187, 0.0], [0.0, 0.0, 29.618]], "elements": ["O", "O", "O", "O", "O", "O", "Zr", "Zr", "Zr", "Zr", "Zr", "Zr", "O", "O", "O", "O", "O", "O", "O", "O", "O", "O", "O", "O", "Zr", "Zr", "Zr", "Zr", "Zr", "Zr", "O", "O", "O", "O", "O", "O", "O", "O", "O", "O", "O", "O", "Zr", "Zr", "Zr", "Zr", "Zr", "Zr", "O", "O", "O", "O", "O", "O", "O", "O", "O", "O", "O", "O", "Zr", "Zr", "Zr", "Zr", "Zr", "Zr", "O", "O", "O", "O", "O", "O", "Pd", "Pd", "Pd", "Pd", "Pd", "Pd", "Pd", "Pd", "Pd", "Pd", "Pd", "Pd", "Pd", "Pd", "Pd", "Pd", "Pd", "Pd", "Pd", "Pd", "Pd", "Pd", "Pd", "Pd", "Pd", "Pd", "Pd", "Pd", "Pd", "Pd", "Pd", "Pd", "Pd", "Pd", "Pd", "Pd", "Pd", "Pd", "Pd", "Pd", "Pd", "Pd", "Pd", "Pd", "Pd", "Pd", "Pd", "Pd"], "positions_angstrom": [[-1.832, 3.592, 5.5], [-1.832, 7.185, 5.5], [-1.832, 10.779, 5.5], [-5.426, 7.185, 5.5], [1.761, 3.592, 5.5], [1.761, 7.185, 5.5], [-0.037, 10.779, 6.444], [-3.631, 7.185, 6.444], [-3.631, 10.779, 6.444], [3.556, 7.185, 6.444], [-0.037, 3.592, 6.444], [-0.037, 7.185, 6.444], [-3.624, 5.389, 7.387], [-3.624, 8.982, 7.387], [-3.624, 12.576, 7.387], [-0.031, 1.795, 7.387], [-0.031, 5.389, 7.387], [-0.031, 8.982, 7.387], [-1.818, 3.592, 8.101], [-1.818, 7.186, 8.101], [-1.818, 10.779, 8.101], [-5.412, 7.186, 8.101], [1.775, 3.592, 8.101], [1.775, 7.186, 8.101], [-1.796, 5.389, 9.085], [-1.796, 8.983, 9.085], [-5.389, 5.389, 9.085], [-5.389, 8.983, 9.085], [1.798, 5.389, 9.085], [-1.796, 1.796, 9.085], [-3.594, 5.39, 10.118], [-3.594, 8.984, 10.118], [-3.594, 12.577, 10.118], [0.0, 1.797, 10.118], [0.0, 5.39, 10.118], [0.0, 8.984, 10.118], [-1.802, 3.594, 10.712], [-1.799, 7.178, 10.724], [-1.804, 10.788, 10.725], [-5.393, 7.187, 10.765], [1.794, 3.584, 10.725], [1.797, 7.191, 10.73], [-0.002, 10.805, 11.727], [-3.579, 7.183, 11.727], [-3.598, 10.775, 11.741], [-3.601, 14.367, 11.737], [-0.004, 3.564, 11.726], [0.001, 7.179, 11.724], [-3.636, 5.415, 12.731], [-3.552, 8.958, 12.701], [-3.7, 12.588, 12.708], [-0.055, 1.771, 12.729], [-0.016, 5.371, 12.694], [-0.052, 8.99, 12.69], [-1.852, 3.596, 13.345], [-1.776, 7.172, 13.427], [-1.855, 10.82, 13.39], [-5.457, 7.184, 13.558], [1.775, 3.537, 13.39], [1.687, 7.183, 13.434], [-1.758, 5.369, 14.34], [-1.878, 8.999, 14.308], [-1.764, 12.551, 14.454], [-5.515, 8.996, 14.462], [1.802, 5.357, 14.314], [1.671, 8.998, 14.319], [-3.518, 5.255, 15.293], [-3.632, 9.139, 15.248], [-3.634, 12.407, 15.268], [-0.179, 1.952, 15.28], [0.021, 5.031, 15.22], [-0.102, 9.295, 15.225], [-1.978, 16.7, 17.268], [-0.518, 14.288, 17.27], [0.99, 11.903, 17.199], [-4.652, 16.692, 17.212], [-3.172, 14.318, 17.282], [-1.707, 11.879, 17.26], [-0.192, 9.48, 17.271], [-5.869, 14.315, 17.183], [-0.782, 19.118, 17.216], [0.683, 16.652, 17.219], [2.184, 14.295, 17.174], [-3.484, 19.136, 17.257], [-2.191, 18.312, 19.484], [-0.709, 15.866, 19.542], [0.807, 13.481, 19.521], [-4.905, 18.295, 19.457], [-3.39, 15.894, 19.549], [-1.896, 13.47, 19.538], [-0.394, 11.078, 19.529], [-6.074, 15.893, 19.507], [-4.592, 13.499, 19.522], [-3.095, 11.071, 19.521], [1.983, 15.887, 19.496], [-3.692, 20.694, 19.519], [-2.394, 19.831, 21.77], [-0.897, 17.436, 21.77], [0.6, 15.04, 21.77], [2.098, 12.644, 21.77], [-3.592, 17.436, 21.77], [-2.095, 15.04, 21.77], [-0.598, 12.644, 21.77], [0.9, 10.249, 21.77], [-4.79, 15.04, 21.77], [-3.293, 12.644, 21.77], [-1.795, 10.249, 21.77], [-0.298, 7.853, 21.77], [-2.195, 16.637, 24.017], [-0.697, 14.241, 24.017], [0.8, 11.846, 24.017], [-4.89, 16.637, 24.017], [-3.392, 14.241, 24.017], [-1.895, 11.846, 24.017], [-0.398, 9.45, 24.017], [-6.088, 14.241, 24.017], [-0.997, 19.033, 24.017], [0.501, 16.637, 24.017], [1.998, 14.241, 24.017], [-3.692, 19.033, 24.017]]}, "run_times": ["search of a film's placings with PET-MAD (120 atoms): 125 s on 16 vCPUs (AMD EPYC).", "r²SCAN+rVV10 relaxation of a slab, 5 runs (48 to 120 atoms): 42 to 344 s each on 16 vCPUs (AMD EPYC, Intel Xeon).", "r²SCAN+rVV10 levels of a slab (120 atoms): 72 s on 16 vCPUs (Intel Xeon)."]}